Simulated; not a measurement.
{"formula": "LiNpS2", "space_group": "I4_1/amd", "property": "band gap", "method": {"name": "HSE06, without phonons or spin–orbit coupling", "program": "dft", "known_error": "We have no test on such magnets, and in our tests on four magnetic dioxides of actinides HSE06 missed the measured gap by 0.3 eV on average."}, "notes": ["The least direct gap is taken within one spin.", "HSE06's band edges were sought on its k-mesh, at points where the ground state's bands lie at or near their edges, and where its own levels pointed to a narrower gap. So a place that symmetry doesn't fix is usually taken from those bands, and is only rough.", "HSE06 with spin–orbit coupling isn't set up here for magnets.", "Spin–orbit coupling, which is left out, splits a partly filled f shell, and may change this gap markedly.", "Coordinates of k are in the reciprocal axes of the conventional cell.", "The remaining notes are on the crystal's structure and ground state.", "A partly filled 5f shell has several states in r²SCAN, and a calculation can end in one that is up to 0.1 eV per atom above the lowest, with another gap and another ranking of the magnetic orders.", "The ground state's moments on neptunium are the spins alone, without the orbital moments that spin–orbit coupling brings. The real moments on neptunium, and their order, may be quite different, or they may vanish.", "r²SCAN puts the filled 5f levels of neptunium too high and the empty ones too low, so the real gap may be much wider than r²SCAN's.", "r²SCAN can choose the wrong magnetic order, or give one to a crystal that really has none."], "caution": "The crystal's structure or ground state is in some doubt; see the notes after the results.", "structure": {"origin_choice": 2, "cell": {"a": 5.575, "c": 11.41}, "sites": [["Li", "4a", 0, 0.75, 0.125], ["Np", "4b", 0, 0.25, 0.375], ["S", "8e", 0, 0.25, 0.1292]], "relaxed_in": "r²SCAN", "starting_structure": "a calculated one from the Alexandria database"}, "values": {"band_gap_eV": 0.95, "gap_type": "indirect", "valence_top_at": "Γ", "conduction_bottom_at": "near k = (0, 0, 0.89)", "least_direct_gap_eV": 0.98, "least_direct_gap_at": "Γ", "band_gap_with_spin_orbit_eV": null}, "ground_state": {"method": "r²SCAN", "program": "dft", "energy_above_hull_meV_per_atom": 36, "band_gap_eV": 0.25, "band_gap_with_spin_orbit_eV": 0.0, "magnetic_order": "ferromagnetic", "kind_of_order_is_decided_in_this_method": false}, "notes_on_the_results": {"notes": ["Both edges belong to the majority spin.", "The remaining notes are on the crystal's structure and ground state.", "A distortion to a lower symmetry strains the crystal by up to 0.4%, which is averaged out in the structure that is given."]}, "run_times": {"this_property": ["HSE06 single point with band energies, 3 runs (8 atoms, 45 k-points, spin-polarised): from 2.6 min (bands at 5 k-points) to 5.0 min (bands at 4 k-points) on 16 vCPUs, summing to 11 min.", "PBEsol+U single point, 2 runs (8 atoms, 16 k-points, spin-polarised): 15 to 16 s each on 4 vCPUs (Intel Xeon).", "PBEsol+U search for the lowest filling of the orbitals (8 atoms, 16 k-points, spin-polarised, light settings): 85 s on 4 vCPUs (Intel Xeon).", "Together these used 3.1 vCPU-hours."]}}